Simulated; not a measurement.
{"step": "MoCl4* → MoCl3* + Cl*", "covered_by": "Cl*, 9 in the cell, or 8.0 a nm²", "face": "Mo(110)", "about": "Part of a network of reactions for the thermal atomic layer deposition of Mo on itself. The slab was cut from the crystal at rev-vdW-DF2's lattice (a = 3.149 Å), and is 6.7 Å thick, with its lowest 50% of atoms held. In rev-vdW-DF2's tests of this slab with Cl, CO and an adatom, a finer k-mesh than the energies' moved an energy of adsorption by up to 0.03 eV (1.5%), a wider cell (where the site was the same) by 0.02 eV (0.8%), and more held layers by 0.02 eV (0.9%), where the percentages are of those energies' mean size. ", "method": "Plane-wave PAW DFT in our DFT code. rev-vdW-DF2 made the structures and vibrations, from starts that learned potentials proposed, and r²SCAN+rVV10, optB88-vdW and RPBE are single points on those structures. optB88-vdW is close kin to rev-vdW-DF2, so their agreement shows little. RPBE has no dispersion, so it binds large fragments too weakly, to the slab and to each other. A star marks what is adsorbed. Energies are electronic, with no zero-point energy unless they say so. PET-MAD ran with D3 dispersion. The slab is Mo64, with its lowest 32 atoms held, in a cell of 1.12 nm² by 25 Å, with a dipole correction. Its k-mesh is 2×2 shifted for structures and 3×3 for energies, which are extrapolated from a Gaussian smearing of 0.2 eV. Each energy had a search for lower electronic states. rev-vdW-DF2's also tested for a magnet, and the other methods have spin only where it found one. In a bond or a structure the slab's atoms are marked (s) and the layer's (l), and z is from the slab's highest atom under the layer alone. Atoms count as bonded within 1.22 times the sum of their covalent radii plus 0.1 Å, and hollows of different stacking aren't told apart. Wavenumbers are with the slab held still, so by the reduced mass the stretch of a bond to one of its atoms is too low, by up to about half where that atom is much the lighter. The layer is held still too, so the stretch of a heavy atom's bond to one of its light atoms can be several times too low. The layer's copies are spectators, and whatever the equation names is added to them. Every structure has that same count, which stay whole on the slab but are arranged anew, and its energy is taken against the layer alone, as its own search arranged it, which needn't be the lowest way. What is added can squeeze the spectators into the rest of a small cell, which can cost more than on a wide face at this coverage. Only a metal atom that is added, bare or in a complex, may bond to spectators, and not if one of its ligands is their like. Any other bond to one counts as another species, and so as another step. Whether such a layer would form, or last at a process's temperature, isn't tested here. Each reactant and product is at its lowest found, in a cell of its own with the whole layer. But MoCl4* was sought by landing the free molecule, so a lower form may lie behind a barrier. A path may pass through such a form, and the values still count from the given one.", "the_layer_alone_in_rev-vdW-DF2": {"copies_by_their_bonds": {"Cl to 3 Mo": 8, "Cl to 4 Mo": 1}}, "search": "The learned potential PET-MAD began 18 scans and 40 guesses with the bonds half made, tried tops in 64 further arrangements of the spectators, and refined the lowest. Another search began from a low pose of MoCl4* that DFT had relaxed, and DFT also tried pulling that apart. DFT tried only the lowest few paths, and a lower one may exist. Moves between sites, of the spectators too, are taken to be faster than the step.", "known_errors": ["Against 15 barriers of small molecules on Ru, Rh, Ir and NiAl, derived from measurements (three are those of functionals that match molecular beams, one of them RPBE), the mean absolute error was 0.41 eV (46% of the mean size) in rev-vdW-DF2, 0.50 (55%) in r²SCAN+rVV10, 0.35 (39%) in optB88-vdW and 0.16 (18%) in RPBE. On average rev-vdW-DF2 put the 7 from the gas 0.56 eV (77%) too low, the 5 splittings on the surface 0.29 eV (31%) too low and the 3 recombinations 0.28 eV (22%) too high. In rev-vdW-DF2, 29 differences between them of over 0.2 eV (0.87 on average) were 58% off, and 86% had the right sign. So rev-vdW-DF2 missed our pass mark (0.2 eV and 25%, with differences under 50% off and 85% right in sign). RPBE met it. Trends between faces are barely tested. No measured case had a halogen, a precursor or a large ligand, or was on Mo or a silicide.", "In all 26 whole reactions that were checked against tabulated enthalpies (of metal halides, carbonyls and RuO₄), all four methods put the way from the gaseous precursor to the film too far uphill, by a mean 1.6 to 1.9 eV a molecule (47% to 57% of the mean size). Their spread doesn't show this error, and how it's shared among the steps is unknown.", "That check is of clean faces. Among spectators only two values were checked, water's binding among O on Ru and CO's barrier to burning among O on Rh (with 0.44 of a layer, against the measured 0.5), and the mean absolute error was 0.18 eV (20% of the mean size) in rev-vdW-DF2, 0.33 (37%) in r²SCAN+rVV10, 0.18 (21%) in optB88-vdW and 0.27 (30%) in RPBE. These are too few for a pass.", "A lower arrangement may exist. A fragment that is no step's reactant has seldom had such a start.", "Of 161 random states and tops on covered faces, a search twice as long from another seed found one lower by over 0.1 eV for 29 (18%), by 1.12 eV at most, and only a higher one for 25. It found one for 1 of the 2 that had none.", "In 14 random cases with no spin in the narrower cells, VASP's r²SCAN+rVV10 gave the saddles' heights over their two ends within 0.008 eV of this program's on average (1.0% of their mean size), and 0.04 eV at worst."], "outcome": "The top is a saddle that was converged on DFT's forces, with a negative curvature along its mode. DFT relaxations from its two sides gave the structures before and after it. Those could stop at 0.05 eV/Å, so either may be a shelf and no true minimum.", "top_above_the_reactants_eV": {"covered": {"r²SCAN+rVV10": 0.36, "optB88-vdW": 0.48, "RPBE": 0.35}, "clean": {"rev-vdW-DF2": 0.17, "r²SCAN+rVV10": 0.18, "optB88-vdW": 0.17, "RPBE": 0.16}}, "top_above_the_free_molecule_eV": {"covered": {"r²SCAN+rVV10": -0.17, "optB88-vdW": -0.01, "RPBE": 2.72, "signs": "differ, but only by RPBE's"}, "clean": {"rev-vdW-DF2": -5.58, "r²SCAN+rVV10": -5.73, "optB88-vdW": -5.47, "RPBE": -3.43}}, "rise_of_the_top_from_the_clean_face_eV": {"rev-vdW-DF2": 5.26, "r²SCAN+rVV10": 5.56, "optB88-vdW": 5.46, "RPBE": 6.16, "range": "0.90 eV, 16% of their mean size (0.30 eV without RPBE)", "signs": "agree"}, "rates": {"about": "By transition-state theory, at kT/h over the highest in free energy of the top and the two sides, with no tunnelling, diffusion or count of equivalent paths. Where two fragments meet, a constant is per site, and is to be multiplied by both coverages. The adsorbate's atoms vibrate harmonically on a rigid slab, with imaginary modes and those under 50 cm⁻¹ raised to that, which understates the entropy of what is loosely bound. They leave out the layer's own vibrations and the entropy of its arrangements. The products apart have no energy here, so no rise to them is counted.", "°C": [200, 300, 400], "forward": {"rev-vdW-DF2_zero_point_change_to_the_top_eV": -0.02, "rev-vdW-DF2_prefactor_over_the_top_at_300_°C_per_s": "7.7e+12", "log10_rate_constant_per_s": {"rev-vdW-DF2": [8.1, 8.9, 9.5], "r²SCAN+rVV10": [9.2, 9.9, 10.3], "optB88-vdW": [7.9, 8.8, 9.4], "RPBE": [9.3, 10.0, 10.4], "range": [1.4, 1.2, 1.0], "range_without_RPBE": [1.3, 1.1, 0.9]}}, "from_the_gas": {"about": "Of an ideal gas that is trapped at every collision, and then either leaves or takes this step, on 15 sites a nm². It assumes a free way to where the path begins, which may be a ready hole in the layer, so the real chance may be orders of magnitude lower.", "collisions_per_site_and_s_at_10_Pa": [5200.0, 4800.0, 4400.0], "log10_chance_per_collision_if_the_way_in_is_free": {"rev-vdW-DF2": [-4.1, -4.5, -4.7], "r²SCAN+rVV10": [-5.7, -5.8, -5.9], "optB88-vdW": [-7.3, -7.2, -7.0], "RPBE": [-36.5, -31.2, -27.5], "range": [32.4, 26.7, 22.8], "range_without_RPBE": [3.2, 2.7, 2.3]}}}, "in_rev-vdW-DF2": {"apart": {"MoCl4*": "Mo to 4 Mo; Cl to 1 Mo (×3)", "Cl*": "Cl to 3 Mo"}, "along_the_path": {"before": {"eV_against_the_top_on_the_structures_mesh": -0.12, "parting_Mo1–Cl3_Å": 2.34, "bonded": "Mo to 3 Mo; Cl to 1 Mo (×3)"}, "top": {"eV_against_the_top_on_the_structures_mesh": 0.0, "parting_Mo1–Cl3_Å": 2.75, "bonded": "Mo to 3 Mo; Cl to 3 Mo; Cl to 1 Mo (×2)"}, "after": {"eV_against_the_top_on_the_structures_mesh": -0.31, "parting_Mo1–Cl3_Å": 3.57, "bonded": "Mo to 4 Mo; Cl to 4 Mo; Cl to 1 Mo (×2)"}}, "at_the_top": {"bonds_to_the_slab_Å": {"Mo1–Mo(s)": [2.55, 2.72, 2.74], "Cl3–Mo(s)": [2.46, 2.65, 2.69], "Cl4–Mo(s)": [2.56], "Cl5–Mo(s)": [2.58]}, "own_bonds_Å": {"Mo1–Cl2": 2.4, "Mo1–Cl3": 2.75, "Mo1–Cl4": 2.31, "Mo1–Cl5": 2.31}, "bader_charge_e": -1.05, "bader_charges_e": {"Mo1": 1.04, "Cl2": -0.55, "Cl3": -0.55, "Cl4": -0.5, "Cl5": -0.5}, "work_function_eV": {"the_layer_alone": 4.59, "with_it": 5.36}, "wavenumbers_cm-1": "76i 57 66 126 144 155 161 161 191 196 199 247 310 337 386", "to_the_nearest_spectators_Å": ["Cl5–Cl(l) 2.91", "Cl4–Cl(l) 2.93", "Cl4–Cl(l) 2.96"], "structure_Å": "Mo1 0.00 0.00 1.91; Cl2 -0.64 0.42 4.19; Cl3 -2.26 1.57 1.69; Cl4 -0.50 -2.21 2.35; Cl5 1.92 1.20 2.37; Mo(s) 1.61 0.80 -0.15; Mo(s) -0.22 -1.76 -0.15; Mo(s) -1.05 0.74 -0.29; Mo(s) -3.79 0.64 -0.32; Mo(s) -1.98 3.38 -0.23; Cl(l) 3.88 -0.79 1.54; Cl(l) 2.08 -3.40 1.62; Cl(l) -2.88 -3.81 1.63"}}, "notes": ["Where a top lies below the reactants or the products, the barrier is only the rise to the higher of those.", "In RPBE the reactant lies above the free molecule at this structure, so barriers and rates from that state mean little there."], "doubts": ["The barrier to getting through the layer from the gas has no estimate here, and may be what limits this step.", "Some of these results are doubtful; see the notes after them."], "notes_on_the_results": {"doubts": ["In rev-vdW-DF2 4 of 6 starts of MoCl4* didn't stay as they were. The lowest of those bonded to a spectator, or changed or pushed off one, 0.40 eV below the given state, which may be short-lived.", "In rev-vdW-DF2 4 of 5 starts of MoCl4* on the clean face didn't stay as they were. The lowest of those became MoCl2* + 2 Cl*, 0.98 eV below the given state, which may be short-lived.", "On PET-MAD 63 of 64 starts of MoCl4* on the clean face broke up, so it may split as it lands. Its state is only the lowest that stayed whole."]}, "run_times": ["a search for a fragment's layers with the learned potential PET-MAD (80 atoms): 1,005 s on 16 vCPUs (AMD EPYC).", "anneals by molecular dynamics, and relaxations with a learned potential, and not DFT (73 atoms): 76 s on one shared H100.", "relaxations with a learned potential, and not DFT (73 atoms): 2 s on one shared H100.", "rev-vdW-DF2 relaxation of a slab in our DFT code, 5 runs (73 atoms): 45 to 225 s each on 16 vCPUs (AMD EPYC).", "rev-vdW-DF2 single point on a slab in our DFT code, with a search for lower electronic states, 4 runs (73 to 78 atoms): 20 to 437 s each on 16 vCPUs (AMD EPYC).", "a search for a fragment's poses with the learned potential PET-MAD (69 atoms): 373 s on 16 vCPUs (AMD EPYC).", "a search for a step's saddles with the learned potential PET-MAD, 3 runs (69 to 78 atoms): 458 to 944 s each on 16 vCPUs (AMD EPYC).", "a search for a fragment's poses among spectators with the learned potential PET-MAD (78 atoms): 352 s on 16 vCPUs (AMD EPYC).", "rev-vdW-DF2 search for a saddle and its ends in our DFT code, with the learned potential PET-MAD choosing the steps, 3 runs (78 atoms): 1,116 to 3,525 s each on 16 vCPUs (AMD EPYC, Intel Xeon).", "r²SCAN+rVV10 single point on a slab in our DFT code, with a search for lower electronic states, 2 runs (73 to 78 atoms): 122 to 337 s each on 16 vCPUs (AMD EPYC, Intel Xeon).", "optB88-vdW single point on a slab in our DFT code, with a search for lower electronic states, 2 runs (73 to 78 atoms): 48 to 127 s each on 16 vCPUs (AMD EPYC, Intel Xeon).", "RPBE single point on a slab in our DFT code, with a search for lower electronic states, 2 runs (73 to 78 atoms): 36 to 87 s each on 16 vCPUs (AMD EPYC, Intel Xeon).", "rev-vdW-DF2 force constants of an adsorbate by finite differences in our DFT code (78 atoms): 608 s on 16 vCPUs (Intel Xeon)."]}